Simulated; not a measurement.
{"formula": "Y3Rh4In7", "space_group": "C2/m", "property": "relaxed structure and formation energy", "method": {"name": "r²SCAN", "program": "dft", "known_error": "On alloys and other crystals with few anions or none in our tests, it missed measured formation enthalpies by 0.05 eV per atom and volumes by 1.5% on average. Its competing phases and elements may have used any of our builds. Put on one zero, their energies agreed within 0.13 meV per atom in nine of ten, but about one magnetic run in fifty ended in another state."}, "notes": ["The hull is built from a list of measured and predicted phases of these elements, in the same method. Most of those were relaxed by a learned potential and then loosely by DFT, which in a few left the potential's cell as it was.", "In our tests the cohesive energies of 22 transition metals missed by 0.4 eV per atom on average, and a compound carries its elements' errors in proportion.", "The states at the Fermi level are averaged over about 0.1 eV.", "A label such as Y1 counts that element's sites, in the structure's order.", "The formation energy is relative to hcp Y (ferromagnetic in r²SCAN, unlike the real metal; the moments lower that metal by about 40 meV per Y atom), fcc Rh and tetragonal In.", "Our list of phases has no other structure of this formula, so none was compared."], "values": {"formation_energy_eV_per_atom": -0.629, "energy_above_hull_meV_per_atom": 69, "cohesive_energy_eV_per_atom": 4.27, "band_gap_eV": 0.0, "states_at_fermi_level_per_eV_per_atom": 0.49, "unenhanced_sommerfeld_coefficient_mJ_per_K2_per_mol_of_atoms": 1.16, "density_g_per_cm3": 8.23, "volume_Å3_per_atom": 21.35, "magnetic_order": "none", "dimensions_of_bonding": 3, "is_polar": false, "nearest_neighbours_Å": {"Rh–In": 2.64, "Y–Rh": 3.06}, "neighbours": {"Y1": "6 Rh (2 at 3.06 and 4 at 3.46 Å, the nearest two 180° apart) and 10 In (4 at 3.54, 2 at 3.57 and 4 at 3.60 Å)", "Y2": "4 Rh (2 at 3.07 and 2 at 3.14 Å) and 10 In at 3.19 to 3.62 Å", "Rh1": "6 In at 2.75 to 2.79 Å and 3 Y (1 at 3.06 and 2 at 3.14 Å)", "Rh2": "5 In at 2.64 to 2.73 Å and 4 Y (2 at 3.07 and 2 at 3.46 Å)", "In1": "2 Rh at 2.77 Å (180° apart), 6 In (2 at 3.06 and 4 at 3.12 Å) and 4 Y at 3.48 Å [cuboctahedron]", "In2 and In4": "3 Rh at 2.66 to 2.75 Å, 5 In at 2.96 to 3.28 Å and 4 Y at 3.22 to 3.62 Å", "In3": "4 Rh (1 at 2.64, 2 at 2.76 and 1 at 2.79 Å), 3 In (1 at 2.96 and 2 at 3.30 Å) and 5 Y (2 at 3.19, 1 at 3.26 and 2 at 3.60 Å)"}, "lowest_mixture_of_other_formulas": [{"formula": "YRhIn2", "space_group": "Cmcm", "share_of_atoms": 0.835, "formation_energy_eV_per_atom": -0.726, "structure_is_by_analogy": true}, {"formula": "Rh5In6", "space_group": "P-3m1", "share_of_atoms": 0.121, "formation_energy_eV_per_atom": -0.512, "structure_is_from": "our own calculations"}, {"formula": "YRh4In3", "space_group": "P4/mmm", "share_of_atoms": 0.044, "formation_energy_eV_per_atom": -0.684, "structure_is_by_analogy": true}], "energy_above_that_mixture_meV_per_atom": 69}, "structure": {"cell": {"a": 16.105, "b": 4.438, "c": 9.897, "beta": 122.32}, "sites": [["Y", "2a", 0, 0, 0], ["Y", "4i", 0.3053, 0, 0.2931], ["Rh", "4i", 0.113, 0, 0.8309], ["Rh", "4i", 0.3304, 0, 0.7205], ["In", "2c", 0, 0, 0.5], ["In", "4i", 0.1612, 0, 0.4254], ["In", "4i", 0.3162, 0, 0.9739], ["In", "4i", 0.4938, 0, 0.7157]], "relaxed_in": "r²SCAN", "before_relaxation": {"source": "a calculated one from the Alexandria database", "space_group": "C2/m", "cell": {"a": 16.236, "b": 4.437, "c": 10.014, "beta": 122.04}, "sites": [["Y", "2a", 0, 0, 0], ["Y", "4i", 0.305, 0, 0.2917], ["Rh", "4i", 0.1142, 0, 0.8278], ["Rh", "4i", 0.3307, 0, 0.7233], ["In", "2c", 0, 0, 0.5], ["In", "4i", 0.1627, 0, 0.4277], ["In", "4i", 0.3172, 0, 0.9757], ["In", "4i", 0.4934, 0, 0.7166]]}}, "notes_on_the_results": {"notes": ["DFT reaches this structure both by itself and after a learned potential has taken the relaxation's first steps. No distortion of lower symmetry was looked for, except any that an order of spins or orbitals brings, so the crystal may be unstable against one.", "No lower state came from starting with parallel or opposed spins."]}, "run_times": {"relaxation_and_ground_state": ["The learned potential PET-MAD, first guess at the structure, which DFT may not use (14 atoms): 14 s on 4 vCPUs (AMD EPYC).", "r²SCAN single point, 3 runs (14 atoms): from 20 s (120 k-points, light settings) to 27 s (36 k-points, spin-polarised) on 4 vCPUs (Intel Xeon), summing to 73 s.", "r²SCAN single point, 11 runs: from 5 s (14 atoms, 160 k-points, light settings) to 60 s (28 atoms, 72 k-points, spin-polarised, light settings) on 16 vCPUs, summing to 3.0 min.", "r²SCAN relaxation, 3 runs (14 atoms): from 8 s (135 k-points, 2 steps) to 18 s (48 k-points, 4 steps) on 16 vCPUs, summing to 42 s.", "r²SCAN single point with band energies (14 atoms, 144 k-points, bands at 225 k-points): 69 s on 16 vCPUs (Intel Xeon).", "Together these used 84 vCPU-minutes."]}}